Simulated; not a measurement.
{"material": "P4/mmm MnPt(110) on Fm-3m Yb(110)", "family": "joints between two conductors", "design": {"substrate": "Yb", "film": "MnPt", "fit": 1}, "method": "Our DFT code. r²SCAN+rVV10 with PAW at 480 eV and a dipole correction, on two stoichiometric slabs that meet at one interface, in vacuum. Each slab is about 12 Å thick. The learned potential PET-MAD, with D3, thins the strained film, relaxes each slab's far face, and searches the placings of a few stored endings. It moves a magnetic metal, and some other magnets, only as a whole, and those thin as a usual metal does. For up to three pairs of endings, DFT then relaxes up to 6 Å on each side of the interface, with the rest of the film rigid, and the same atoms of each slab alone. The values are those of the pair with the highest work of separation less the cost of its two cuts, which is the potential's less what the bare slabs gain in DFT. The crystals were relaxed once beforehand in VASP's r²SCAN+rVV10, and PET-MAD ranked their faces.", "check_against_measurements": {"summary": "The works were compared with published values for 30 pairs. The 6 pairs of solid elements, whose values rest on estimated surface energies, were 0.27 J/m² off (root mean square), but the 24 of a metal on a carbide, nitride or boride, mostly measured as liquid drops and then raised by 28% (the median by which the solid metals' calculated surface energies exceed their liquids' measured surface tensions), were 1.3 J/m² too high on average, and their differences hardly beat predicting none (1.15 against 1.26 J/m²). The work functions of 41 faces, nearly all of elements, were 0.31 eV off, and 0.11 eV too low on average. Works between other compounds, and the distance, are unchecked. About a fifth of the library was added after this comparison: most of its magnets, ordered alloys and semimetals, every crystal of over 24 atoms, and those with Pr, Nd or a noble gas.", "properties": {"work of separation": {"bar": "missed, with an error in a change of 1.18 J/m², against a bar of 0.45 and 1.44 for predicting no change", "least_change_taken_as_resolved": "1.45 J/m²"}, "contact potential": {"bar": "missed, with an error in a change of 0.41 eV, against a bar of 0.30 and 0.82 for predicting no change", "least_change_taken_as_resolved": "0.45 eV"}}}, "no_result": "The electrons did not reach self-consistency.", "run_times": ["structure search with the learned potential PET-MAD and D3 (69 atoms): 149 s on 16 vCPUs (AMD EPYC).", "a step, with no result: 10,892 s on 16 vCPUs (AMD EPYC).", "r²SCAN+rVV10 relaxation of a slab in our DFT code (48 atoms): 68 s on 16 vCPUs (AMD EPYC).", "r²SCAN+rVV10 relaxation of a slab in our DFT code (21 atoms): 233 s on 16 vCPUs (AMD EPYC).", "r²SCAN+rVV10 single point of a slab in our DFT code (48 atoms): 58 s on 16 vCPUs (AMD EPYC).", "r²SCAN+rVV10 single point of a slab in our DFT code (21 atoms): 191 s on 16 vCPUs (AMD EPYC)."]}